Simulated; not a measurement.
{"formula": "ScNiAl2", "space_group": "Cmcm", "property": "relaxed structure and formation energy", "method": {"name": "r²SCAN", "program": "dft", "known_error": "On alloys and other crystals with few anions or none in our tests, it missed measured formation enthalpies by 0.05 eV per atom and volumes by 1.5% on average."}, "notes": ["A learned potential took the relaxation's first steps, and DFT finished it. No distortion of lower symmetry was looked for, except any that an order of spins or orbitals brings, so the crystal may be unstable against one.", "The hull is built from a list of measured and predicted phases of these elements, in the same method. Most of those were relaxed by a learned potential and then loosely by DFT, which in a few left the potential's cell as it was.", "In our tests the cohesive energies of 22 transition metals missed by 0.4 eV per atom on average, and a compound carries its elements' errors in proportion.", "The states at the Fermi level are averaged over about 0.1 eV.", "The formation energy is relative to hcp Sc (ferromagnetic in r²SCAN, unlike the real metal; the moments lower it by about 40 meV per atom), ferromagnetic fcc Ni and fcc Al.", "Our list of phases has no other structure of this formula, so none was compared."], "structure": {"cell": {"a": 3.996, "b": 9.475, "c": 6.663}, "sites": [["Sc", "4c", 0, 0.0664, 0.25], ["Ni", "4c", 0, 0.7896, 0.25], ["Al", "8f", 0, 0.3519, 0.0515]], "relaxed_in": "r²SCAN", "before_relaxation": {"source": "a calculated one from the Materials Project", "space_group": "Cmcm", "cell": {"a": 3.993, "b": 9.484, "c": 6.665}, "sites": [["Sc", "4c", 0, 0.0663, 0.25], ["Ni", "4c", 0, 0.7898, 0.25], ["Al", "8f", 0, 0.3517, 0.0515]]}}, "values": {"formation_energy_eV_per_atom": -0.686, "energy_above_hull_meV_per_atom": 0, "cohesive_energy_eV_per_atom": 4.65, "band_gap_eV": 0.0, "states_at_fermi_level_per_eV_per_atom": 0.4, "unenhanced_sommerfeld_coefficient_mJ_per_K2_per_mol_of_atoms": 0.95, "density_g_per_cm3": 4.15, "volume_Å3_per_atom": 15.77, "magnetic_order": "none", "dimensions_of_bonding": 3, "is_polar": false, "nearest_neighbours_Å": {"Ni–Al": 2.42, "Sc–Ni": 2.62}, "neighbours": {"Sc": "3 Ni (1 at 2.62 and 2 at 2.91 Å), 10 Al (4 at 2.94, 2 at 3.01 and 4 at 3.14 Å) and 2 Sc at 3.56 Å", "Ni": "6 Al (2 at 2.42 and 4 at 2.47 Å) and 3 Sc (1 at 2.62 and 2 at 2.91 Å)", "Al": "3 Ni (1 at 2.42 and 2 at 2.47 Å), 4 Al (1 at 2.65, 2 at 2.86 and 1 at 2.89 Å) and 5 Sc (2 at 2.94, 1 at 3.01 and 2 at 3.14 Å)"}, "shortest_distances_of_other_pairs_Å": {"Ni–Ni": 3.96}, "lowest_mixture_of_other_formulas": [{"formula": "Sc6Ni7Al16", "space_group": "Fm-3m", "share_of_atoms": 0.659, "formation_energy_eV_per_atom": -0.638, "structure_is_from": "the Materials Project"}, {"formula": "ScNiAl", "space_group": "Pnma", "share_of_atoms": 0.204, "formation_energy_eV_per_atom": -0.648, "structure_is_from": "our own calculations"}, {"formula": "Sc2NiAl3", "space_group": "P6_3/mmc", "share_of_atoms": 0.136, "formation_energy_eV_per_atom": -0.603, "structure_is_from": "Alexandria"}], "energy_above_that_mixture_meV_per_atom": -51}, "notes_on_the_results": {"notes": ["The relaxed crystal is itself among the listed phases, one from the Materials Project, and the Materials Project or the COD lists a sample in its space group.", "No lower state came from starting with parallel or opposed spins."]}, "run_times": {"relaxation_and_ground_state": ["r²SCAN single point, 8 runs (8 atoms): from 5 s (240 k-points, light settings) to 45 s (240 k-points, spin-polarised, light settings) on 4 vCPUs (AMD EPYC), summing to 2.2 min.", "r²SCAN single point, 4 runs (16 atoms, spin-polarised, light settings): from 15 s to 21 s (both of those: 120 k-points) on 16 vCPUs (AMD EPYC), summing to 67 s.", "r²SCAN relaxation (8 atoms, 288 k-points, 7 steps): 18 s on 16 vCPUs (AMD EPYC).", "r²SCAN single point with band energies (8 atoms, 400 k-points, bands at 295 k-points): 8 s on 16 vCPUs (AMD EPYC).", "Together these used 33 vCPU-minutes."]}}